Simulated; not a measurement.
{"formula": "Ag2Mo2O7", "space_group": "P-1", "property": "surface energy and band edges", "of": {"face": "(1 -1 1)", "termination": "O, with Ag at 0.26 Å beneath it as cut"}, "method": {"name": "r²SCAN on a slab, with HSE06 for the band edges that are marked so", "program": "dft", "known_error": "In our tests on ten faces, ionisation energies were on average 0.4 eV off in HSE06 and 0.8 in r²SCAN, and up to 1.1 and 1.7 too low (MgO), and seven faces' affinities 0.3 and 0.4 eV off on average, and up to 0.9 and 1.2; the surface energy is untested."}, "notes": ["The cut isn't flat, but goes round some atoms.", "The cut breaks 9.5 Ag–O (2.27 to 2.66 Å) and 6.3 Mo–O (2.24 to 2.34 Å) bonds per nm², for the two new faces together.", "The slab is bare and stoichiometric. A learned potential (PET-OMat) chose its cut and starting positions, from which r²SCAN relaxed it, with its middle held. A reconstruction may have been missed.", "The remaining notes are on the crystal's structure and ground state.", "r²SCAN puts Cu's and Ag's filled d levels too high, so such a compound's gap is typically 0.8 to 1.5 eV too narrow, and can close."], "structure": {"cell": {"a": 6.07, "b": 7.523, "c": 7.672, "alpha": 111.51, "beta": 92.5, "gamma": 113.14}, "sites": [["Ag", "2i", 0.2061, 0.2135, 0.2255], ["Ag", "2i", 0.2266, 0.7286, 0.5428], ["Mo", "2i", 0.2408, 0.7295, 0.0433], ["Mo", "2i", 0.3293, 0.3247, 0.7472], ["O", "2i", 0.075, 0.3789, 0.8928], ["O", "2i", 0.1388, 0.7502, 0.8383], ["O", "2i", 0.1669, 0.0537, 0.6667], ["O", "2i", 0.2501, 0.3902, 0.5647], ["O", "2i", 0.3571, 0.6409, 0.2682], ["O", "2i", 0.374, 0.9904, 0.2174], ["O", "2i", 0.4955, 0.3347, 0.0329]], "relaxed_in": "r²SCAN", "starting_structure": "a measured one from the Crystallography Open Database", "slab": {"atoms": 110, "thickness_A": 23.2, "surface_cell": {"a": 7.59, "b": 8.55, "gamma": 76.2}}}, "values": {"surface_energy_J_per_m2": 0.37, "ionisation_energy_eV": 6.17, "electron_affinity_eV": 4.14, "ionisation_energy_hse06_eV": 6.95, "electron_affinity_hse06_eV": 3.86, "gap_at_face_eV": 2.03, "tensile_surface_stress_averaged_over_directions_N_per_m": 0.2, "outer_atoms_move_out_from_slab_middle_A": {"O": -0.18}}, "ground_state": {"method": "r²SCAN", "program": "dft", "energy_above_hull_meV_per_atom": 0, "magnetic_order": "none"}, "run_times": {"this_property": ["The learned potential PET-OMat, first guess at the structure, which DFT may not use (22 atoms): 13 s on 4 vCPUs (Intel Xeon).", "The learned potential PET-OMat, screening and relaxations of candidate slabs, 4 runs: from 2.7 min (at most 128 atoms, 1 face) to 19 min (at most 128 atoms, 16 faces) on 16 vCPUs (AMD EPYC), summing to 31 min.", "r²SCAN relaxation in a fixed cell, 10 runs (cell with vacuum): from 27 s (44 atoms, 9 k-points, 7 steps) to 78 s (110 atoms, 6 k-points, 8 steps) on 16 vCPUs (AMD EPYC), summing to 7.9 min.", "r²SCAN single point, 14 runs: from 7 s (22 atoms, 48 k-points) to 45 s (110 atoms, 9 k-points, cell with vacuum) on 16 vCPUs (AMD EPYC), summing to 5.0 min.", "r²SCAN single point, 3 runs (44 atoms, 4 k-points, cell with vacuum): 26 to 32 s each on 4 vCPUs (AMD EPYC), summing to 87 s.", "r²SCAN single point with band energies, 5 runs (bands at 20 k-points, cell with vacuum): from 44 s (66 atoms, 12 k-points) to 95 s (110 atoms, 9 k-points) on 16 vCPUs (AMD EPYC), summing to 5.1 min.", "r²SCAN single point with band energies (22 atoms, 36 k-points, bands at 1 k-point): 18 s on 4 vCPUs (AMD EPYC).", "HSE06 single point with band energies (22 atoms, 36 k-points, bands at 2 k-points): 33 s on 16 vCPUs (AMD EPYC).", "HSE06 single point, 4 runs (4 k-points, cell with vacuum): from 26 s (44 atoms) to 73 s (66 atoms) on 16 vCPUs (AMD EPYC), summing to 3.0 min.", "Together these used 14 vCPU-hours.", "These runs were for 5 cuts of its faces together."]}}